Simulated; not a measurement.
{"fragment": "BHF2", "formula": "BHF2", "face": "Ir(211)", "about": "Part of a network of reactions for the thermal atomic layer deposition of Ir on itself. The slab was cut from the crystal at rev-vdW-DF2's lattice (a = 3.859 Å), and is 8.5 Å thick, with its lowest 50% of atoms held. It has (111) terraces three atoms wide, between (100) steps. In rev-vdW-DF2's tests of this slab with Cl, CO and an adatom, a finer k-mesh than the energies' moved an energy of adsorption by up to 0.008 eV (0.4%), a wider cell (where the site was the same) by 0.009 eV (0.5%), and more held layers by 0.02 eV (1.2%), where the percentages are of those energies' mean size.", "method": "Plane-wave PAW DFT. rev-vdW-DF2 made the structures and vibrations, from starts that learned potentials proposed, and r²SCAN+rVV10, optB88-vdW and RPBE are single points on those structures. optB88-vdW is close kin to rev-vdW-DF2, so their agreement shows little, and RPBE has no dispersion, so it binds large fragments too weakly. A star marks what is adsorbed. Each fragment is alone in its cell on a clean face, where a film that grows is crowded and rough. Energies are electronic, with no zero-point energy unless they say so. The slab is Ir72, with its lowest 36 atoms held, in a cell of 1.09 nm² by 25 Å, with a dipole correction. Its k-mesh is 2×2 shifted for structures and 3×3 shifted for energies, which are extrapolated from a Gaussian smearing of 0.2 eV. Each energy had a search for lower electronic states. rev-vdW-DF2's also tested for a magnet, and the other methods have spin only where it found one. Free molecules and solids were relaxed in rev-vdW-DF2 too, in cells and meshes of their own, and each method has one cutoff for them and the slab. Atoms count as bonded within 1.22 times the sum of their covalent radii plus 0.1 Å, and hollows of different stacking aren't told apart. Wavenumbers are with the slab held still, so by the reduced mass the stretch of a bond to one of its atoms is too low, by up to about half where that atom is much the lighter.", "search": "The learned potential PET-MAD relaxed 112 starts, which were made by docking it at random sites. It then tried 64 changes to the lowest. Another learned potential relaxed 144 more starts. DFT relaxed 5 of the proposed structures.", "known_errors": ["Against 9 binding energies of H, O and small molecules on Ru, Rh and Ir, derived from measurements, the mean absolute error was 0.33 eV (29% of the mean size) in rev-vdW-DF2, 0.49 (43%) in r²SCAN+rVV10, 0.33 (29%) in optB88-vdW and 0.29 (25%) in RPBE. In rev-vdW-DF2, all of them were too strong. RPBE's error is mostly that of NH₃ and two alkanes, which it binds too weakly or not at all. In rev-vdW-DF2, 7 differences between them of over 0.2 eV (0.61 on average) were 25% off, and 100% had the right sign. So rev-vdW-DF2 missed our pass mark (0.2 eV and 25%, with differences under 50% off and 85% right in sign). Trends between faces are barely tested. No measured case had a halogen, a precursor or a large ligand, or was on Mo or a compound.", "A random 75 early fragments were searched again, about three times as hard and from another seed. In rev-vdW-DF2 that found a state over 0.1 eV lower (3% of a mean formation energy) in 6 of them, by at most 0.8 eV. The larger ones among them had had about 50 to 65 starts on PET-MAD, where later ones have 112."], "first_starts_that_became_something_else_on_PET-MAD": {"BF2* + H*": 95}, "adsorption_energy_eV": {"reaction": "BHF2(g) → BHF2*", "rev-vdW-DF2": -0.22, "r²SCAN+rVV10": -0.34, "optB88-vdW": -0.29, "RPBE": 0.12, "range": "0.46 eV, 190% of their mean size (0.12 eV without RPBE)", "signs": "differ, but only by RPBE's"}, "formation_energy_eV": {"reaction": "2 HF(g) + BH3(g) → BHF2* + 2 H2(g)", "rev-vdW-DF2": -3.18, "r²SCAN+rVV10": -3.35, "optB88-vdW": -3.29, "RPBE": -2.6, "range": "0.75 eV, 24% of their mean size (0.17 eV without RPBE)", "signs": "agree"}, "desorption": {"about": "Whole, by detailed balance with an ideal gas, assuming that every collision sticks with no barrier, on 15 sites a nm². It may react sooner. The adsorbate's atoms vibrate harmonically on a rigid slab, with imaginary modes and those under 50 cm⁻¹ raised to that, which understates the entropy of what is loosely bound.", "°C": [200, 300, 400], "rev-vdW-DF2_zero_point_change_on_adsorbing_eV": 0.02, "free_energy_of_adsorption_at_10_Pa_eV": {"rev-vdW-DF2": [0.82, 1.02, 1.22], "r²SCAN+rVV10": [0.7, 0.9, 1.1], "optB88-vdW": [0.75, 0.95, 1.15]}, "log10_rate_constant_per_s": {"rev-vdW-DF2": [12.8, 13.0, 13.1], "r²SCAN+rVV10": [11.5, 12.0, 12.2], "optB88-vdW": [12.1, 12.4, 12.6], "range": [1.3, 1.0, 0.9]}, "unbound_at_this_structure_or_too_weakly_bound_for_a_rate_in": ["RPBE"]}, "in_rev-vdW-DF2": {"bonded": "no bond to the slab", "bonds_to_the_slab_Å": "none, and the nearest contact is 3.15 Å", "own_bonds_Å": {"F1–B2": 1.33, "B2–H3": 1.2, "B2–F4": 1.32}, "bader_charge_e": -0.04, "bader_charges_e": {"F1": -0.84, "B2": 2.2, "H3": -0.57, "F4": -0.83}, "work_function_eV": {"clean": 5.53, "with_it": 5.47}, "largest_move_of_a_slab_atom_Å": 0.0, "wavenumbers_cm-1": "11i 14 32 49 52 120 516 860 1047 1116 1337 2614", "poses_and_their_eV_above_it_on_the_structures_mesh": [["no bond to the slab", 0.0], ["no bond to the slab", 0.03]], "structure_Å": "F1 0.00 0.00 2.76; B2 0.85 1.01 2.55; H3 0.45 2.12 2.37; F4 2.14 0.73 2.59"}, "doubts": ["Some of these results are doubtful; see the notes after them."], "notes_on_the_results": {"doubts": ["In DFT 1 of its 5 starts didn't stay whole, and the lowest of those became BF2* + H*, so this minimum may be a high and short-lived one, whose energy is no guide to how strongly the face binds it."]}, "run_times": ["a search for a fragment's poses with the learned potential PET-MAD (76 atoms): 994 s on 16 vCPUs (Intel Xeon).", "relaxations with a learned potential, and not DFT (76 atoms): 22 s on one shared H100.", "rev-vdW-DF2 relaxation of a slab, 6 runs (72 to 76 atoms): 37 to 492 s each on 16 vCPUs (AMD EPYC, Intel Xeon).", "rev-vdW-DF2 single point on a slab, with a search for lower electronic states, 3 runs (72 to 76 atoms): 23 to 492 s each on 16 vCPUs (AMD EPYC, Intel Xeon).", "r²SCAN+rVV10 single point on a slab, with a search for lower electronic states, 2 runs (72 to 76 atoms): 120 to 386 s each on 16 vCPUs (AMD EPYC, Intel Xeon).", "optB88-vdW single point on a slab, with a search for lower electronic states, 2 runs (72 to 76 atoms): 48 to 92 s each on 16 vCPUs (AMD EPYC, Intel Xeon).", "RPBE single point on a slab, with a search for lower electronic states, 2 runs (72 to 76 atoms): 37 to 54 s each on 16 vCPUs (AMD EPYC).", "rev-vdW-DF2 force constants of an adsorbate by finite differences in the DFT code (76 atoms): 1,001 s on 16 vCPUs (Intel Xeon)."]}